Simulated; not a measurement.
{"formula": "VFe5Rh6", "space_group": "P2/m", "property": "plasma frequency and Fermi velocity", "method": {"name": "r²SCAN", "program": "The DFT code and BoltzTraP2 26.3.1", "known_error": "In our tests on 28 metals, its plasma frequencies missed the measured ones by 13% in the median and were mostly too high, most of all in the magnets Fe and FeSn, at 1.7 and 2.6 times the measured."}, "notes": ["BoltzTraP2 interpolated the bands from 7257 irreducible k-points. The sums over the Fermi surface are at 300 K, without spin–orbit coupling. The plasma frequency is Drude's, unscreened. All electrons are taken to have one mean free path λ, which isn't calculated. Correlations that make electrons heavier are left out.", "These are the figures of the magnetic order that is given, and can change much with that order.", "The remaining notes are on the crystal's structure and ground state.", "r²SCAN puts the magnetic metals Cr, Fe and Co too low in energy beside many of their compounds, so one that has been made can seem unstable, most of all where that element is among its competing phases.", "r²SCAN can give a metal moments that are too large, or that the real one lacks, and can choose the wrong order."], "caution": "The crystal's structure or ground state is in some doubt; see the notes after the results.", "structure": {"cell": {"a": 4.309, "b": 5.837, "c": 6.609, "beta": 103.88}, "sites": [["V", "1a", 0, 0, 0], ["Fe", "1b", 0, 0.5, 0], ["Fe", "2m", 0.3076, 0, 0.6752], ["Fe", "2n", 0.3081, 0.5, 0.6703], ["Rh", "2j", 0.5, 0.2533, 0], ["Rh", "4o", 0.196, 0.2499, 0.3414]], "relaxed_in": "r²SCAN", "starting_structure": "a calculated one from the Alexandria database"}, "values": {"plasma_frequency_eV": 3.58, "rms_fermi_velocity_1e5_m_per_s": 3.25, "resistivity_times_mean_free_path_1e-16_ohm_m2": 16.3, "lowest_plasma_frequency_eV": 2.91, "highest_plasma_frequency_eV": 4.09, "resistivity_times_mean_free_path_along_best_axis_1e-16_ohm_m2": 13.3, "resistivity_times_mean_free_path_along_worst_axis_1e-16_ohm_m2": 23.5, "spin_polarisation_of_current_percent": 44}, "ground_state": {"method": "r²SCAN", "program": "dft", "energy_above_hull_meV_per_atom": 46, "magnetic_order": "ferrimagnetic"}, "notes_on_the_results": {"notes": ["The plasma frequency is 4.09 eV at 3° from a, 3.62 along b and 2.91 at 3° from the normal to the ab plane, with a root mean square of 3.58.", "The resistivity times λ is 13.3 × 10⁻¹⁶ Ω m² at 2° from a, 15.2 along b and 23.5 at 2° from the normal to the ab plane, with a harmonic mean of 16.3.", "The mean plasma frequency is 3.04 eV for the majority spin and 1.89 eV for the minority spin, which add in squares. In these sums the two spins have 0.12 and 0.50 states per eV and atom, with root-mean-square velocities of 6.21 and 1.92 × 10⁵ m/s. With one relaxation time, the current's spin polarisation is 44%, in favour of the majority spin.", "The remaining notes are on the crystal's structure and ground state.", "The ground state leaves out spin–orbit coupling, which is strong on Rh, and can change or remove the moments, and with them the order and any gap."]}, "run_times": {"this_property": ["r²SCAN single point with band energies, 40 runs (12 atoms, 540 k-points, spin-polarised): from 25 s (bands at 320 k-points) to 78 s (bands at 330 k-points) on 16 vCPUs, summing to 26 min.", "BoltzTraP2, band interpolation and Boltzmann transport, 4 runs (12 atoms): from 11 s (19 bands, 380 irreducible k-points) to 45 s (19 bands, 2,598 irreducible k-points) on 4 vCPUs (Intel Xeon), summing to 86 s.", "BoltzTraP2, band interpolation and Boltzmann transport (12 atoms, 19 bands, 7,257 irreducible k-points): 2.2 min on 32 vCPUs (AMD EPYC).", "Together these used 8.2 vCPU-hours."]}}